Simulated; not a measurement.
{"material": "amorphous SiO₂/largely crystalline HfO₂ with an oxide layer of Bi, at 3.6×10¹⁴ cations/cm²", "family": "thinner and thicker dipole layers between amorphous silica and largely crystalline hafnia", "design": {"dopant": "Bi", "codopant": null, "share": 50, "cations": 4}, "added_cations_1e14_per_cm2": {"Bi": 3.63}, "method": "Learned potentials made this structure. NEP89 quenched the two films, and PET-MAD relaxed them, and then, with every mass set to 25 u, melted the middle of the stack at 5000 K, held it at 3200 K for 4.5 ps, cooled it to 1400 K in 9 ps and then to 100 K, and relaxed it. r²SCAN at 500 eV (PAW, Γ point, dipole correction) then relaxed it for up to 12 steps, towards 0.12 eV/Å. Atoms tagged 0 stayed where the potentials put them, and those tagged 2 moved as one body. The undoped stacks' and crystalline oxides' values were calculated beforehand in the DFT code, with the same PAW files. A threshold shift is the vacuum step of a blank, which is the same stack with a layer of HfO₂, less this stack's. The blank's layer has as many cations as this one. What HSE06 adds to the blank is taken from a blank with eight. No cell was tested for whether bonds still join the silica to the hafnia.", "check_against_measurements": "At this dose the method failed its check. With La, Al and Y, mean shifts from the blank were 0.165 V off, where predicting no shift gives 0.166, though the three came out in the measured order. From the stack with no layer, which wasn't the check's zero, they were 0.05 V off. The measured values were interpolated or scaled from other doses, and the other elements and quantities are unchecked at this one. No measured shift was compared for Bi.", "limits": "There is no silicon channel, gate metal or fixed charge, and the layer was put at the interface by hand. The potentials have no explicit long-range electrostatics. PET-MAD's energies favour large dipoles more than r²SCAN's do, so it probably exaggerates differences between layers. The slab's free faces can set its gap. The melt's height is fixed by an assumed volume for each oxide, which the added thickness mostly repeats.", "note": "This is one small glass. Its step scatters from glass to glass by 0.6 to 1.2 V, depending on the layer, so only the mean of many is a prediction. A state's shares are as the DFT code divides it among the atoms, and another division would give other shares.", "zero_of_the_shifts": "The blank only adds HfO₂ to HfO₂, which should shift nothing, yet its vacuum step lies 0.21 ± 0.05 V from that of the stack with no layer, for an unknown cause. So the zero of these shifts is unsure by about that much, and those from the blank were mostly more negative than the measured ones.", "threshold_shift_of_all_cells_V": {"mean": -0.483, "standard_error": 0.069, "cells": 128, "mean_from_the_stack_with_no_layer": -0.269}, "r2SCAN": {"vacuum_step_hafnia_less_silica_eV": -0.628, "slab_gap_eV": 3.433, "highest_filled_state_shares": {"Si": 0.0, "O": 0.96, "Hf": 0.04, "Bi": 0.0}, "lowest_empty_state_shares": {"Si": 0.01, "O": 0.44, "Hf": 0.06, "Bi": 0.49}, "threshold_shift_V": -0.524, "largest_force_left_eV_per_angstrom": 0.099, "dopants": {"Bi": {"effective_coordination_number": 3.66, "oxygen_bond_angstrom": 2.213, "share_of_its_oxygens_on_Si": 0.5, "share_of_its_oxygens_on_Hf": 0.57}}, "Si_O_Si_bridges": 41, "oxygens_on_one_Si": 14, "O_O_bonds": 0}, "structure_from_the_learned_potentials": {"cell_angstrom": [10.5, 10.5, 28.0], "elements": "Si O O O O Si O Si O O O O O O O O Si O O O O Si Si O Si Si Si Si O O O O O O O O O Si O O O Si Si O O O Si O Si Si Si Si O O Si O O O O O O O Si Si O O Si Si O Si O O Hf O O O Hf O O Hf O Hf Hf Hf O O O Hf Hf Hf O O O O O O O O O O O Hf O Hf Hf O O O Hf Hf O Hf O Hf O O O O O Hf Hf O O O O O Hf O O O O Hf Hf O Hf O O O O O O O Hf Hf Bi O O Bi O O Bi Bi O O", "tags": "1111100110011010000000000111011101111111110010011001101101101011000000012121111111212112121212121221222211211111112122222122211122122111222212221111111111", "positions_angstrom": [[1.247, 9.64, 11.365], [7.483, 2.586, 13.082], [7.925, 8.871, 12.565], [1.374, 8.051, 11.229], [4.187, 10.423, 10.46], [8.188, 0.898, 6.759], [1.486, 5.811, 5.11], [4.046, 9.939, 12.031], [2.501, 5.738, 11.792], [5.612, 6.841, 7.107], [10.018, 4.666, 8.369], [9.285, 3.213, 11.121], [0.765, 3.839, 14.199], [2.063, 1.444, 7.73], [8.836, 9.08, 10.205], [3.98, 1.221, 5.781], [5.26, 0.381, 6.352], [0.76, 6.857, 7.425], [5.217, 0.581, 7.953], [10.128, 4.132, 5.863], [8.543, 2.496, 7.086], [6.962, 6.324, 7.905], [1.515, 7.2, 6.019], [6.756, 0.891, 5.947], [4.861, 9.972, 9.061], [1.118, 6.487, 11.195], [0.281, 2.657, 10.788], [1.677, 2.696, 13.414], [9.312, 0.175, 5.785], [4.735, 0.422, 13.097], [6.16, 5.455, 11.872], [4.276, 4.251, 10.445], [3.102, 7.544, 6.233], [10.322, 10.018, 12.043], [4.574, 8.411, 12.33], [10.299, 6.057, 11.967], [6.274, 9.377, 9.629], [10.149, 3.528, 15.36], [1.508, 10.281, 9.904], [0.047, 1.738, 9.447], [6.429, 5.474, 9.226], [2.326, 8.405, 15.532], [1.259, 4.335, 5.824], [4.125, 8.691, 8.368], [1.349, 6.016, 9.671], [7.865, 5.227, 7.04], [2.407, 1.551, 6.1], [2.598, 7.664, 17.007], [5.905, 4.592, 10.526], [0.943, 5.465, 8.246], [9.067, 4.085, 7.118], [7.737, 9.16, 9.026], [2.963, 3.416, 12.665], [0.387, 9.993, 7.649], [8.765, 9.913, 11.611], [9.975, 1.918, 15.22], [1.448, 0.438, 5.404], [8.077, 0.844, 11.289], [8.558, 8.751, 16.212], [7.754, 7.709, 8.338], [2.445, 10.063, 12.347], [8.077, 10.421, 8.104], [7.872, 2.456, 11.534], [2.876, 4.202, 11.25], [0.643, 8.482, 5.467], [5.111, 9.277, 6.028], [0.287, 9.986, 6.026], [4.492, 8.036, 6.911], [2.027, 2.975, 5.366], [0.948, 0.635, 8.65], [1.867, 4.512, 7.327], [0.79, 2.025, 12.209], [8.611, 9.758, 21.351], [8.545, 3.92, 15.157], [4.73, 9.751, 22.838], [6.025, 1.835, 18.43], [9.931, 0.039, 16.032], [8.294, 1.038, 16.87], [8.325, 6.141, 16.865], [1.579, 7.853, 18.813], [3.563, 9.426, 15.379], [4.006, 0.758, 14.986], [0.777, 0.997, 22.448], [4.91, 3.074, 17.445], [7.496, 1.009, 21.068], [3.473, 4.631, 17.191], [0.848, 5.832, 18.903], [6.028, 1.004, 22.462], [8.1, 7.824, 18.322], [3.368, 6.242, 21.357], [2.433, 9.735, 19.126], [1.922, 9.744, 22.876], [5.968, 4.953, 17.601], [4.731, 6.246, 22.839], [3.299, 6.432, 19.176], [1.923, 6.242, 22.876], [3.474, 2.784, 19.199], [7.176, 6.258, 22.89], [1.926, 2.743, 22.875], [7.884, 6.501, 14.224], [4.781, 4.502, 20.874], [0.779, 7.995, 22.453], [4.777, 0.999, 20.876], [0.778, 4.495, 22.452], [2.371, 4.499, 18.819], [10.481, 4.34, 16.713], [4.734, 2.754, 22.831], [6.155, 7.703, 17.962], [4.658, 6.496, 17.485], [9.798, 4.497, 18.685], [8.637, 6.144, 19.291], [7.768, 1.14, 18.735], [0.959, 3.069, 18.816], [2.13, 1.183, 18.519], [10.024, 1.009, 20.864], [5.266, 6.425, 15.497], [10.028, 8.003, 20.869], [4.781, 7.994, 20.879], [9.981, 9.758, 22.822], [6.027, 4.504, 22.464], [8.614, 6.258, 21.357], [8.464, 0.146, 14.388], [7.499, 8.006, 21.072], [7.177, 2.756, 22.884], [7.173, 9.756, 22.881], [8.652, 2.874, 19.193], [6.942, 5.212, 15.723], [8.253, 9.698, 19.163], [2.25, 0.994, 21.06], [9.982, 6.252, 22.83], [0.851, 9.113, 15.442], [8.612, 2.759, 21.353], [3.367, 9.745, 21.359], [3.517, 1.54, 16.945], [7.612, 1.965, 14.962], [2.39, 7.268, 14.39], [10.025, 4.506, 20.868], [2.254, 7.993, 21.067], [7.498, 4.511, 21.073], [2.25, 4.494, 21.062], [0.597, 0.614, 17.488], [9.984, 2.754, 22.824], [6.03, 8.002, 22.466], [3.366, 2.746, 21.354], [6.957, 9.22, 14.622], [6.02, 0.674, 15.364], [6.043, 3.275, 15.683], [4.123, 6.618, 13.362], [6.73, 3.17, 10.596], [10.333, 7.971, 17.81], [8.137, 6.609, 12.115], [9.904, 7.044, 15.752], [2.319, 1.66, 14.43], [1.588, 3.606, 10.428]]}, "structure_after_r2SCAN": {"cell_angstrom": [10.5, 10.5, 28.0], "elements": "Si O O O O Si O Si O O O O O O O O Si O O O O Si Si O Si Si Si Si O O O O O O O O O Si O O O Si Si O O O Si O Si Si Si Si O O Si O O O O O O O Si Si O O Si Si O Si O O Hf O O O Hf O O Hf O Hf Hf Hf O O O Hf Hf Hf O O O O O O O O O O O Hf O Hf Hf O O O Hf Hf O Hf O Hf O O O O O Hf Hf O O O O O Hf O O O O Hf Hf O Hf O O O O O O O Hf Hf Bi O O Bi O O Bi Bi O O", "tags": "1111100110011010000000000111011101111111110010011001101101101011000000012121111111212112121212121221222211211111112122222122211122122111222212221111111111", "positions_angstrom": [[1.4, 9.658, 11.337], [7.718, 2.766, 12.988], [8.013, 9.074, 12.535], [1.62, 8.078, 11.199], [4.213, 10.488, 10.428], [8.188, 0.898, 6.759], [1.486, 5.811, 5.11], [4.167, 10.078, 12.022], [2.59, 5.727, 11.76], [5.612, 6.841, 7.107], [10.018, 4.666, 8.369], [9.46, 3.366, 11.041], [1.114, 4.067, 14.025], [2.063, 1.444, 7.73], [8.872, 9.126, 10.179], [3.98, 1.221, 5.781], [5.26, 0.381, 6.352], [0.76, 6.857, 7.425], [5.217, 0.581, 7.953], [10.128, 4.132, 5.863], [8.543, 2.496, 7.086], [6.962, 6.324, 7.905], [1.515, 7.2, 6.019], [6.756, 0.891, 5.947], [4.861, 9.972, 9.061], [1.245, 6.531, 11.2], [0.422, 2.716, 10.75], [1.881, 2.769, 13.335], [9.312, 0.175, 5.785], [4.856, 0.69, 12.946], [6.343, 5.506, 11.867], [4.421, 4.332, 10.394], [3.102, 7.544, 6.233], [10.454, 10.013, 11.973], [4.782, 8.596, 12.358], [10.413, 6.24, 12.022], [6.279, 9.372, 9.628], [10.497, 3.849, 15.194], [1.588, 10.288, 9.863], [0.095, 1.751, 9.46], [6.492, 5.528, 9.236], [2.748, 8.702, 15.449], [1.259, 4.335, 5.824], [4.125, 8.691, 8.368], [1.325, 6.02, 9.674], [7.865, 5.227, 7.04], [2.407, 1.551, 6.1], [3.068, 8.014, 16.927], [6.036, 4.646, 10.533], [0.943, 5.465, 8.246], [9.067, 4.085, 7.118], [7.742, 9.16, 9.025], [3.185, 3.373, 12.535], [0.387, 9.993, 7.649], [8.894, 10.032, 11.552], [10.293, 2.241, 15.095], [1.448, 0.438, 5.404], [8.282, 0.982, 11.192], [9.039, 9.06, 16.122], [7.754, 7.709, 8.338], [2.561, 10.136, 12.34], [8.077, 10.421, 8.104], [8.062, 2.586, 11.445], [3.019, 4.234, 11.181], [0.643, 8.482, 5.467], [5.111, 9.277, 6.028], [0.287, 9.986, 6.026], [4.492, 8.036, 6.911], [2.027, 2.975, 5.366], [0.948, 0.635, 8.65], [1.867, 4.512, 7.327], [0.905, 2.104, 12.189], [9.269, 10.115, 21.197], [8.909, 4.236, 14.976], [5.388, 10.108, 22.683], [6.533, 2.216, 18.273], [10.366, 0.367, 15.894], [8.697, 1.287, 16.746], [8.759, 6.475, 16.706], [2.066, 8.203, 18.737], [3.977, 9.721, 15.256], [4.336, 1.065, 14.862], [1.434, 1.354, 22.294], [5.379, 3.433, 17.309], [8.154, 1.366, 20.914], [3.939, 4.998, 17.045], [1.378, 6.174, 18.721], [6.686, 1.361, 22.307], [8.586, 8.175, 18.184], [4.026, 6.599, 21.203], [2.882, 10.101, 18.966], [2.58, 10.101, 22.721], [6.412, 5.327, 17.458], [5.389, 6.603, 22.684], [3.848, 6.789, 19.048], [2.581, 6.599, 22.722], [4.013, 3.143, 19.051], [7.834, 6.615, 22.735], [2.584, 3.1, 22.72], [8.122, 6.76, 14.052], [5.439, 4.859, 20.719], [1.437, 8.352, 22.298], [5.435, 1.356, 20.722], [1.436, 4.852, 22.297], [2.904, 4.861, 18.702], [10.868, 4.67, 16.53], [5.392, 3.111, 22.676], [6.644, 8.089, 17.737], [5.118, 6.876, 17.334], [10.319, 4.848, 18.52], [9.198, 6.507, 19.135], [8.253, 1.494, 18.621], [1.488, 3.436, 18.633], [2.59, 1.555, 18.359], [10.682, 1.366, 20.71], [5.614, 6.742, 15.316], [10.686, 8.36, 20.714], [5.439, 8.351, 20.725], [10.639, 10.115, 22.668], [6.685, 4.861, 22.309], [9.272, 6.615, 21.203], [8.827, 0.399, 14.278], [8.157, 8.363, 20.917], [7.834, 3.112, 22.729], [7.831, 10.113, 22.726], [9.214, 3.201, 19.032], [7.363, 5.539, 15.57], [8.805, 10.048, 19.019], [2.908, 1.351, 20.906], [10.64, 6.61, 22.676], [1.278, 9.406, 15.353], [9.27, 3.116, 21.198], [4.025, 10.102, 21.204], [3.956, 1.918, 16.789], [7.979, 2.235, 14.86], [2.731, 7.497, 14.378], [10.683, 4.863, 20.713], [2.912, 8.35, 20.913], [8.156, 4.868, 20.918], [2.908, 4.851, 20.908], [1.059, 0.989, 17.314], [10.642, 3.111, 22.67], [6.687, 8.359, 22.312], [4.024, 3.103, 21.199], [7.326, 9.47, 14.642], [6.362, 0.984, 15.18], [6.45, 3.608, 15.547], [4.397, 6.761, 13.326], [6.88, 3.241, 10.527], [10.824, 8.275, 17.672], [8.285, 6.801, 11.983], [10.406, 7.37, 15.673], [2.494, 1.763, 14.402], [1.749, 3.608, 10.343]]}, "run_times": ["melt and quench of 2 cells with the learned potential PET-MAD, 64 runs (154 atoms): 1,754 to 5,091 s each on 4 vCPUs (AMD EPYC, Intel Xeon).", "r²SCAN relaxation, 128 runs (154 atoms): 95 to 1,143 s each on 16 vCPUs (AMD EPYC, Intel Xeon).", "HSE06 single point, 4 runs (154 atoms): 344 to 1,081 s each on 16 vCPUs (AMD EPYC, Intel Xeon)."]}